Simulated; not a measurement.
{"material": "amorphous As₃₄Ge₂₉Se₃₇", "family": "infrared chalcogenide glasses", "design": {"base": "As", "second": "Ge", "second_percent": 29, "third": "Se", "third_percent": 37, "fourth": null, "fourth_percent": 0}, "nominal_atomic_percent": {"As": 34.0, "Ge": 29.0, "Se": 37.0}, "method": "One cell of this glass, which learned potentials quenched from the melt and DFT then relaxed. One cell's values scatter about the glass's. The melts were cooled under a load, which was chosen to bring six trial glasses near their measured densities. So fast a quench leaves more disorder than a real glass has, and the composition may really crystallise or unmix. VASP then calculated the cells in r²SCAN+rVV10 at one k-point, without spin. A cell counts as relaxed if no force is over 0.15 eV/Å. A learned potential proposes how the ions follow a strain or a field, and directions in which it slides are pinned. That can leave one cell's modulus a fifth too high. The moduli are Voigt's averages, an upper bound. Neighbours are counted within 0.4 Å of the sum of their covalent radii but not across four-membered rings, and their means are over the atoms. The mean bond length averages each kind of bond's median. The formation energy is from the elements' crystals and molecules, whose runs had their own cutoff and k-meshes, with no correction. The electrons' responses are plain r²SCAN's. The spectrum is of independent electrons on a finer mesh, with the empty bands raised by HSE06's shift. Tauc's line is fitted where α is 100,000 to 400,000 per cm. The index is at 1550 nm, from that spectrum alone. The index leaves out the defects' absorption, below the Tauc gap or under 0.25 eV in r²SCAN. A nearly gapless cell's index can be a fifth from the others'.", "check_against_measurements": {"summary": "Against measurements on chalcogenide films and glasses, this method's mean error, and its root-mean-square error in a change, were: density 3% low and 4% (32 cases, and 1 with no value); Young's modulus 14% low and 20% (32 cases); index 7% high and 11% (18 cases); dielectric constant κ 4% high and 24% (8 cases, and 2 with no value); Tauc gap 22% low and 29% (27 cases). Over amorphous materials of all sorts, they were 1% high and 2% for 50 bond lengths, and 1% high and 13% for 53 coordination numbers. Between like materials the Tauc gap did no better than predicting no change. There were too few cases to judge dielectric constant κ. No formation energy or thermal conductivity was compared.", "properties": {"density": {"bar": "met", "least_change_taken_as_resolved": "10%"}, "Young's modulus": {"bar": "missed, with an error in a change of 20%, against a bar of 13% and 44% for predicting no change", "least_change_taken_as_resolved": "22%"}, "refractive index": {"bar": "missed, with an error in a change of 11%, against a bar of 3.5% and 22% for predicting no change", "least_change_taken_as_resolved": "13%"}, "mean bond length": {"bar": "missed, with an error in a change of 2.7% among films, against a bar of 2% and 22% for predicting no change", "least_change_taken_as_resolved": "4%"}, "mean coordination number": {"bar": "missed, with an error in a change of 13% (15% among films), against a bar of 10% and 69% for predicting no change", "least_change_taken_as_resolved": "17%"}}, "failed": {"Tauc gap, between like materials": "an error in a change of 29%, against a bar of 9% and 24% for predicting no change"}}, "atoms_in_the_cell": {"As": 34, "Ge": 29, "Se": 37}, "density_g_per_cm3": 4.757, "youngs_modulus_gpa": 32.158, "mean_coordination": 2.94, "mean_bond_length_angstrom": 2.443, "formation_energy_ev_per_atom": -0.065, "bulk_modulus_gpa": 23.023, "shear_modulus_gpa": 12.689, "failures": [], "structure_from_the_learned_potential": {"cubic_cell_side_angstrom": 13.808, "positions_angstrom": {"As": [[1.252, 2.002, 0.896], [10.448, 12.325, 7.422], [7.867, 10.085, 9.397], [8.227, 5.431, 0.779], [2.612, 6.959, 3.453], [3.214, 8.162, 9.411], [1.985, 3.11, 4.529], [1.427, 0.159, 8.776], [2.279, 0.493, 2.528], [6.848, 3.731, 1.925], [12.093, 2.542, 4.043], [10.798, 6.162, 4.678], [2.043, 10.142, 8.498], [13.258, 3.897, 12.654], [7.774, 1.72, 0.818], [10.991, 1.908, 6.16], [3.56, 13.6, 11.715], [12.467, 3.371, 7.412], [10.582, 9.376, 4.902], [4.166, 8.514, 6.067], [10.017, 6.551, 8.906], [11.279, 9.99, 7.191], [9.924, 2.546, 13.71], [10.53, 4.643, 1.092], [6.025, 0.236, 11.392], [8.264, 0.951, 3.124], [7.987, 7.311, 2.393], [1.341, 12.463, 1.124], [8.597, 8.702, 11.328], [8.083, 3.241, 4.03], [5.399, 10.613, 6.428], [4.856, 7.973, 3.791], [8.357, 6.474, 4.758], [8.25, 8.796, 5.56]], "Ge": [[11.352, 5.545, 7.034], [4.211, 10.183, 2.952], [13.672, 1.408, 10.237], [9.68, 10.169, 0.881], [6.303, 7.786, 11.25], [4.596, 2.971, 4.285], [5.711, 2.648, 11.119], [13.231, 11.699, 10.824], [7.934, 5.124, 9.077], [13.541, 6.778, 7.318], [10.727, 0.892, 2.946], [1.173, 7.671, 10.939], [9.731, 11.545, 4.29], [11.599, 2.747, 9.64], [5.859, 2.076, 7.816], [1.715, 3.98, 2.285], [1.824, 10.725, 2.739], [13.245, 9.4, 13.79], [12.622, 13.79, 6.304], [9.634, 11.812, 9.731], [2.673, 5.286, 5.367], [3.636, 12.584, 0.202], [3.634, 8.555, 13.164], [2.838, 1.939, 12.82], [1.862, 9.485, 6.113], [0.571, 6.066, 13.537], [10.326, 4.087, 3.469], [9.241, 1.528, 9.377], [9.242, 8.705, 7.831]], "Se": [[4.591, 3.56, 12.982], [4.953, 4.926, 5.8], [13.447, 13.685, 12.095], [1.253, 11.478, 4.918], [4.349, 3.171, 9.257], [11.256, 10.4, 10.768], [7.694, 3.607, 7.27], [13.315, 8.2, 9.199], [3.814, 11.67, 7.936], [5.192, 11.84, 4.325], [8.057, 10.362, 12.952], [0.046, 8.118, 5.385], [4.936, 10.529, 0.621], [0.977, 10.158, 11.964], [5.07, 1.081, 5.898], [5.981, 6.493, 9.248], [13.479, 12.271, 8.517], [8.474, 12.544, 6.062], [11.792, 12.763, 3.872], [4.596, 9.55, 10.949], [1.373, 3.133, 11.193], [11.798, 11.214, 0.524], [10.181, 8.065, 1.817], [13.643, 5.352, 2.094], [9.594, 13.681, 11.175], [6.441, 0.028, 9.046], [4.599, 0.313, 1.77], [8.037, 3.45, 10.949], [3.564, 5.456, 1.859], [11.323, 0.794, 0.681], [8.372, 11.537, 2.339], [1.151, 1.284, 6.759], [12.297, 7.418, 13.038], [5.47, 6.91, 13.262], [0.733, 8.774, 1.878], [12.063, 4.81, 10.823], [1.803, 5.629, 7.611]]}}, "structure_relaxed_by_dft": {"cubic_cell_side_angstrom": 13.829, "positions_angstrom": {"As": [[1.274, 2.06, 0.848], [10.421, 12.354, 7.5], [7.792, 10.101, 9.452], [8.263, 5.443, 0.721], [2.577, 6.977, 3.476], [3.181, 8.155, 9.365], [2.067, 3.079, 4.509], [1.441, 0.126, 8.738], [2.232, 0.528, 2.544], [6.854, 3.749, 1.859], [12.084, 2.529, 4.04], [10.781, 6.19, 4.616], [2.015, 10.17, 8.517], [13.269, 3.951, 12.681], [7.779, 1.684, 0.825], [10.943, 1.922, 6.148], [3.599, 13.591, 11.739], [12.45, 3.416, 7.365], [10.563, 9.395, 4.946], [4.244, 8.54, 6.106], [9.96, 6.585, 8.908], [11.224, 10.006, 7.253], [9.927, 2.531, 13.714], [10.549, 4.625, 1.065], [6.111, 0.207, 11.487], [8.255, 0.934, 3.15], [7.988, 7.316, 2.354], [1.366, 12.499, 1.118], [8.608, 8.685, 11.327], [8.036, 3.258, 3.983], [5.453, 10.652, 6.44], [4.834, 7.991, 3.794], [8.341, 6.47, 4.724], [8.226, 8.813, 5.535]], "Ge": [[11.309, 5.587, 7.003], [4.223, 10.206, 2.932], [13.748, 1.43, 10.199], [9.688, 10.198, 0.862], [6.322, 7.734, 11.266], [4.713, 2.932, 4.317], [5.785, 2.626, 11.174], [13.267, 11.777, 10.851], [7.933, 5.119, 9.043], [13.532, 6.812, 7.33], [10.729, 0.868, 2.926], [1.184, 7.653, 10.933], [9.773, 11.567, 4.294], [11.647, 2.776, 9.641], [5.877, 1.994, 7.87], [1.785, 3.986, 2.293], [1.853, 10.769, 2.743], [13.282, 9.447, 13.802], [12.589, 13.817, 6.359], [9.567, 11.858, 9.804], [2.67, 5.278, 5.377], [3.657, 12.624, 0.219], [3.609, 8.519, 13.174], [2.852, 1.938, 12.798], [1.911, 9.507, 6.141], [0.593, 6.092, 13.627], [10.316, 4.074, 3.455], [9.283, 1.579, 9.465], [9.147, 8.721, 7.85]], "Se": [[4.627, 3.513, 13.039], [4.939, 4.897, 5.875], [13.515, 13.774, 12.109], [1.297, 11.502, 4.942], [4.387, 3.109, 9.326], [11.274, 10.474, 10.749], [7.693, 3.542, 7.287], [13.319, 8.228, 9.219], [3.817, 11.679, 7.969], [5.294, 11.818, 4.298], [8.045, 10.362, 12.956], [0.082, 8.154, 5.395], [4.946, 10.584, 0.597], [0.992, 10.183, 11.975], [5.06, 0.993, 5.987], [5.939, 6.414, 9.288], [13.424, 12.308, 8.532], [8.518, 12.617, 6.044], [11.849, 12.772, 3.892], [4.589, 9.459, 10.957], [1.382, 3.191, 11.216], [11.801, 11.238, 0.479], [10.196, 8.088, 1.784], [13.671, 5.301, 2.156], [9.653, 13.731, 11.271], [6.485, 13.79, 9.105], [4.551, 0.328, 1.844], [8.089, 3.511, 10.988], [3.622, 5.488, 1.898], [11.353, 0.804, 0.653], [8.418, 11.605, 2.327], [1.041, 1.275, 6.74], [12.365, 7.435, 13.065], [5.487, 6.936, 13.315], [0.769, 8.829, 1.855], [12.157, 4.87, 10.78], [1.783, 5.657, 7.619]]}}, "run_times": ["melt and quench on a learned NEP in LAMMPS, and an anneal on PET-MAD-S 1.6, 6 runs (100 atoms): 1,154 to 1,703 s each on 4 vCPUs (AMD EPYC).", "r²SCAN+rVV10 relaxation in VASP, 6 runs (100 atoms): 300 to 1,896 s each on 16 vCPUs (AMD EPYC, Intel Xeon).", "r²SCAN response to a field in VASP, 4 runs (100 atoms): 2,286 to 3,455 s each on 16 vCPUs (AMD EPYC).", "r²SCAN+rVV10 force constants in VASP, 3 runs (100 atoms): 553 to 677 s each on 16 vCPUs (AMD EPYC).", "r²SCAN+rVV10 elastic constants in VASP, 6 runs (100 atoms): 897 to 1,231 s each on 16 vCPUs (AMD EPYC).", "HSE06 levels in VASP, 4 runs (100 atoms): 197 to 339 s each on 16 vCPUs (AMD EPYC, Intel Xeon).", "r²SCAN optical spectrum in VASP, 4 runs (100 atoms): 391 to 739 s each on 16 vCPUs (AMD EPYC, Intel Xeon).", "r²SCAN+rVV10 force constants in VASP, with no result: 366 s on 16 vCPUs (AMD EPYC)."]}